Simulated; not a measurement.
{"what": "The least recoil energy that knocks RuCl₃ off a surface, as in sputtering and in the ion step of plasma atomic layer etching", "surface": "bare Ru(0001), then modified (added Cl: 12 in the cell, or 15.9 per nm²)", "kick": "It's given to the group RuCl₃, led by its Ru, along the outward normal. All its atoms get the same velocity, whereas a real collision usually hits one. Of a recoil of the Ru alone, only 49% would be the motion of the group as a whole, so its threshold could be quite different.", "series": "Other records change the material, its ending, the modifier, its coverage, the kicked atoms or the angle.", "method": "Born–Oppenheimer molecular dynamics in plane-wave PAW DFT, with r²SCAN in VASP, a cutoff of 400 eV and no dipole correction. It has a shifted 2×2 mesh, Gaussian smearing of 0.2 eV, whose free energy it follows, and the PAW files Cl and Ru.", "search": "The kicked atoms are given one common velocity, and the rest start still, at 0 K. Velocity Verlet moves them on VASP's forces, with no thermostat and a time step that keeps each move under about 0.1 Å. As bonds stretch, the electrons are solved again from spin-polarised starts, and a lower state is taken. A trial near the threshold then goes back to about where that state became the lower. The energy that it still gains is added to the outward motion of the kicked atoms and their ligands. A trial ends once the leading atom has turned back, or has come clear, with whatever it carries, by 2.5 Å more than the covalent radii's sum and at least 4 Å, or by 0.8 Å less once it's over the whole slab and pulled by under 0.2 eV/Å. One that does neither in 1.6 ps or 700 steps, or that nears the slab's next image, counts as not leaving. One that is clear counts as leaving if it has energy to spare. That is its kinetic energy along the normal, less the binding that remains and the numerical drift of the total energy, of which a hot molecule, or one with atoms that weren't kicked, is charged only its rise's share. The binding comes from the slab and the fragment calculated apart, each neutral and as it stands. Kicks are tried until one that takes it off and one that doesn't lie within 6%. That assumes that a stronger kick never does less, which can fail where the atom runs into others or can take them with it. Where that seemed likely, a weaker kick was tried too.", "limits": "This is one site and one direction, and counts only the first flight. What leaves is taken to be neutral, and the electrons stay in their lowest state that was found. Their total spin is free to change, which a real flight may be too quick for, and would then cost more. There are no vibrations, which would spread the threshold, and no spin–orbit coupling, which would lower it for a heavy open-shell atom. It isn't the ion energy at which sputtering begins, since an ion passes on only part of its energy, and that has to be turned outwards.", "check_against_measurements": "Three thresholds in r²SCAN were checked against electron-beam damage. A threshold's largest part is the energy to free an atom, which was checked by 24 elements' cohesive energies, without zero-point or spin–orbit terms. In r²SCAN those are a mean of 0.36 eV (6%) off, and the differences between elements 0.51 eV (25%), of which 94% have the right sign. The three thresholds meet the marks that were set beforehand, but those differences miss theirs, of 20%, so a comparison between elemental solids is rough. Ru's own cohesive energy is 6.36 eV, 5.7% under the measured one (Kittel, 2005). Its bonds to other elements weren't checked.", "slab": "Ru₆₀Cl₁₂, over 76 Å². The slab was cut from the bulk crystal, with 5 atomic layers. The lowest 2 are held at the bulk's places. The modified layer is the lowest, in r²SCAN+rVV10 in our DFT code, of those that learned potentials proposed after 21,750 trial structures. A plasma leaves a layer that is less ordered, and often thicker. Its lattice is r²SCAN+rVV10's, from our DFT code. Its free atoms were relaxed in r²SCAN in VASP, to a largest force of 0.04 eV/Å.", "threshold_in_r²SCAN": {"eV": 1.89, "between_eV": [1.853, 1.927], "found": "as the middle of those two kicks, to within 2.0%", "the_Ru_leaves_just_above_it_as": "RuCl₄"}, "the_kicked_atoms": {"about": "In r²SCAN, before the kick. Bonds are judged by distance, up to 1.25 times the covalent radii's sum, but none is counted between a compound's cations, and only one for an H on a non-metal. Bader's charges scatter by about 0.1 e between like atoms.", "kicked_mass_Da": 207.4, "depth_of_the_Ru_under_the_highest_atom_Å": 1.31, "bonds_to_the_rest_Å": {"Ru–Cl": [2.37, 2.45, 2.48]}, "bonds_within_the_group_Å": {"Ru–Cl": [2.23, 2.24, 2.26]}, "Bader_charges_e": {"the_kicked_Ru": 1.23, "the_whole_group": 0.25, "mean_of_the_atoms_that_hold_it": {"Cl": -0.41}}, "the_slab's_moment_μB": 1.82}, "frozen_removal_energy": {"about": "The energy to take the kicked atoms far away with every atom frozen, theirs and the slab's, as single points on the r²SCAN structure. The slab and the free atoms are each neutral, and each the lowest that a few starting spins led to. The other methods start from r²SCAN's electronic states, and only rVV10 has long-range dispersion. Nothing relaxes, so it's more than a desorption energy.", "eV": {"r²SCAN": 2.54, "r²SCAN+rVV10": 3.05, "PBEsol": 2.91, "RPBE": 1.47}, "the_methods": "agree that it costs energy", "spread_eV": 1.57, "spread_%_of_r²SCAN's": 62.1, "moments_in_r²SCAN_μB": {"free RuCl₃": 5, "the slab that is left": 0.01}}, "trials_in_r²SCAN": [{"kick_eV": 1.575, "outcome": "the Ru turned back", "after_fs": 659, "steps_calculated": 150, "highest_rise_of_the_group's_centre_Å": 1.48, "drift_of_the_total_energy_%_of_the_kick": -8.3}, {"kick_eV": 1.781, "outcome": "the Ru turned back", "after_fs": 1262, "steps_calculated": 285, "highest_rise_of_the_group's_centre_Å": 2.37, "gained_by_changes_of_spin_state_eV": 0.01, "drift_of_the_total_energy_%_of_the_kick": -11.0}, {"kick_eV": 1.853, "outcome": "the Ru turned back", "after_fs": 1253, "steps_calculated": 283, "highest_rise_of_the_group's_centre_Å": 2.41, "drift_of_the_total_energy_%_of_the_kick": -12.1}, {"kick_eV": 1.927, "outcome": "RuCl₄ leaves", "after_fs": 552, "steps_calculated": 126, "highest_rise_of_the_group's_centre_Å": 2.57, "kinetic_energy_along_the_normal_eV": 0.09, "binding_that_remains_eV": 0.07, "spare_eV": 0.04, "gained_by_changes_of_spin_state_eV": 0.03, "drift_of_the_total_energy_%_of_the_kick": -6.9}, {"kick_eV": 2.357, "outcome": "RuCl₄ leaves", "after_fs": 369, "steps_calculated": 85, "highest_rise_of_the_group's_centre_Å": 2.5, "binding_that_remains_eV": 0.09, "spare_eV": 0.26, "drift_of_the_total_energy_%_of_the_kick": -13.8}, {"kick_eV": 3.853, "outcome": "RuCl₃ leaves", "after_fs": 173, "steps_calculated": 41, "highest_rise_of_the_group's_centre_Å": 2.42, "kinetic_energy_along_the_normal_eV": 1.34, "binding_that_remains_eV": -0.09, "spare_eV": 1.55, "drift_of_the_total_energy_%_of_the_kick": -3.3}], "the_slowest_flight_that_left": {"about": "In r²SCAN, after the kick of 1.927 eV. The rise, the kinetic energy and the pull are along the normal, for the centre of mass of the kicked atoms with any ligands that hung on them, less any that have broken away. Their moment is that within the PAW spheres, which hold only part of it.", "columns": ["fs", "rise_Å", "kinetic_energy_eV", "the_cell's_potential_energy_eV", "pull_back_eV_per_Å", "moment_μB"], "rows": [[43.01, 0.53, 1.24, 0.59, 1.84, 1.52], [101.07, 1.02, 0.45, 1.1, 1.34, 1.32], [212.7, 1.51, 0.24, 1.16, 0.31, 0.13], [346.67, 2.0, 0.09, 1.15, -0.41, 0.0], [520.82, 2.5, 0.05, 1.13, -0.54, 0.0]], "hardest_pull_eV_per_Å": 1.84, "at_a_rise_of_Å": 0.53, "as_RuCl₄_comes_clear": {"angle_from_the_normal_deg": 51, "kinetic_energy_of_its_sideways_motion_eV": 0.13, "kinetic_energy_of_its_rotation_and_vibration_eV": 0.13, "kinetic_energy_of_the_slab_eV": 0.22, "largest_move_of_an_atom_of_the_slab_Å": 0.5}}, "tests_of_the_method": {"The frozen removal energy in r²SCAN on a shifted 4×4 mesh": {"eV": 2.53, "difference_eV": 0.0, "difference_%": -0.2}}, "structure": {"about": "In Å, with atoms counted from 0.", "cell": [[9.343, 0.0, 0.0], [-4.671, 8.091, 0.0], [0.0, 0.0, 27.4]], "symbols": ["Ru", "Ru", "Ru", "Ru", "Ru", "Ru", "Ru", "Ru", "Ru", "Ru", "Ru", "Ru", "Ru", "Ru", "Ru", "Ru", "Ru", "Ru", "Ru", "Ru", "Ru", "Ru", "Ru", "Ru", "Ru", "Ru", "Ru", "Ru", "Ru", "Ru", "Ru", "Ru", "Ru", "Ru", "Ru", "Ru", "Ru", "Ru", "Ru", "Ru", "Ru", "Ru", "Ru", "Ru", "Ru", "Ru", "Ru", "Ru", "Ru", "Ru", "Ru", "Ru", "Ru", "Ru", "Ru", "Ru", "Ru", "Ru", "Ru", "Ru", "Cl", "Cl", "Cl", "Cl", "Cl", "Cl", "Cl", "Cl", "Cl", "Cl", "Cl", "Cl"], "positions": [[-1.557, 5.394, 2.0], [3.114, 0.0, 2.0], [0.779, 1.348, 2.0], [0.779, 4.045, 2.0], [0.779, 6.742, 2.0], [3.114, 2.697, 2.0], [3.114, 5.394, 2.0], [7.786, 0.0, 2.0], [5.45, 1.348, 2.0], [5.45, 4.045, 2.0], [-3.893, 6.742, 2.0], [-1.557, 2.697, 2.0], [-0.779, 4.045, 4.126], [-0.779, 6.742, 4.126], [1.557, 0.0, 4.126], [1.557, 2.697, 4.126], [1.557, 5.394, 4.126], [3.893, 1.348, 4.126], [3.893, 4.045, 4.126], [3.893, 6.742, 4.126], [6.228, 0.0, 4.126], [6.228, 2.697, 4.126], [-3.114, 5.394, 4.126], [-0.779, 1.348, 4.126], [-1.547, 5.396, 6.256], [3.117, -0.009, 6.244], [0.766, 1.339, 6.246], [0.778, 4.053, 6.254], [0.771, 6.732, 6.291], [3.122, 2.694, 6.258], [3.106, 5.394, 6.242], [7.775, 0.005, 6.257], [5.454, 1.339, 6.265], [5.448, 4.031, 6.253], [-3.9, 6.751, 6.246], [-1.558, 2.691, 6.246], [-0.762, 4.074, 8.402], [-0.75, 6.754, 8.427], [1.557, 0.008, 8.389], [1.561, 2.677, 8.364], [1.554, 5.42, 8.421], [3.912, 1.34, 8.416], [3.896, 4.039, 8.395], [3.878, 6.758, 8.393], [6.224, -0.034, 8.42], [6.239, 2.705, 8.408], [-3.126, 5.404, 8.355], [-0.771, 1.353, 8.412], [-1.578, 5.393, 10.454], [3.093, 0.026, 10.485], [0.783, 1.356, 10.429], [0.792, 4.04, 10.447], [2.944, 9.009, 14.178], [3.111, 2.702, 10.46], [3.15, 5.403, 10.457], [7.815, 0.01, 10.479], [5.474, 1.367, 10.466], [5.463, 4.066, 10.423], [-3.878, 6.729, 10.403], [-1.545, 2.71, 10.484], [3.137, 10.981, 12.877], [4.677, 2.716, 12.32], [1.198, 9.873, 15.264], [1.549, 2.737, 12.321], [2.828, 7.099, 15.387], [1.583, 8.086, 12.316], [4.599, 9.756, 15.489], [4.613, 8.14, 12.608], [3.118, 5.371, 12.733], [-3.098, 5.485, 12.325], [3.141, 0.033, 12.783], [0.087, 5.556, 12.075]], "held_atoms": [0, 1, 2, 3, 4, 5, 6, 7, 8, 9, 10, 11, 12, 13, 14, 15, 16, 17, 18, 19, 20, 21, 22, 23], "kicked_atoms": [52, 62, 64, 66], "direction_of_the_kick": [0, 0, 1], "moves_of_over_0.2_Å_by_the_end_of_the_trial_at_1.927_eV": {"Ru 52": [0.21, 1.46, 2.88], "Cl 60": [-0.07, 1.09, 2.61], "Cl 61": [0.38, -0.12, 0.18], "Cl 62": [0.24, 0.72, 3.05], "Cl 64": [0.42, 1.31, 1.09], "Cl 65": [-0.14, -0.27, -0.4], "Cl 66": [0.3, 1.13, 2.73], "Cl 67": [-0.24, 0.27, -0.04], "Cl 71": [-0.16, -0.34, 0.23]}}, "run_times": ["r²SCAN relaxation in VASP (72 atoms): 6,852 s on 32 vCPUs (AMD EPYC).", "single point in VASP (r²SCAN), 7 runs (67 to 72 atoms): 477 to 2,321 s each on 32 vCPUs (AMD EPYC, Intel Xeon).", "single points of a free atom or molecule in VASP, in several spin states (r²SCAN), 4 runs (4 to 5 atoms): 202 to 370 s each on 16 vCPUs (AMD EPYC, Intel Xeon).", "a leg of a r²SCAN trajectory in VASP, 28 runs (72 atoms): 1,914 to 9,858 s each on 32 vCPUs (AMD EPYC, Intel Xeon).", "single points in VASP (r²SCAN, r²SCAN+rVV10, PBEsol, RPBE), 2 runs (68 to 72 atoms): 394 to 2,331 s each on 32 vCPUs (AMD EPYC, Intel Xeon).", "single points of a free atom or molecule in VASP, in several spin states (r²SCAN, r²SCAN+rVV10, PBEsol, RPBE) (4 atoms): 241 s on 16 vCPUs (Intel Xeon).", "r²SCAN single point in VASP, with Bader's charges by critic2 (72 atoms): 3,146 s on 32 vCPUs (Intel Xeon)."]}